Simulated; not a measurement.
{"formula": "CaCu3Ga2", "space_group": "P6/mmm", "property": "electric field gradients and quadrupole couplings", "method": {"name": "r²SCAN", "program": "dft", "known_error": "In our tests on 74 crystals, 83 quadrupole couplings of various elements lay typically 10% from the measured ones, and within 25% four times in five, though small ones can be far off."}, "notes": ["The gradients are for atoms at rest. Vzz is the tensor's principal value of largest size. A coupling is the size of eQVzz/h, for the isotope's tabulated quadrupole moment Q (Stone, IAEA, INDC(NDS)-0833, 2021)."], "caution": "Some of these results are doubtful; see the notes after them.", "values": {"sites": {"Ca": {"Vzz_1e21_V_per_m2": 0.41, "asymmetry": 0.0, "isotope": "43Ca", "quadrupole_coupling_size_MHz": 0.403, "highest_NQR_line_MHz": 0.086}, "Cu": {"Vzz_1e21_V_per_m2": 0.94, "asymmetry": 0.94, "Vzz_axis": "at right angles to c", "isotope": "63Cu", "quadrupole_coupling_size_MHz": 5.02, "highest_NQR_line_MHz": 2.86}, "Ga": {"Vzz_1e21_V_per_m2": -7.57, "asymmetry": 0.0, "isotope": "69Ga", "quadrupole_coupling_size_MHz": 31.3, "highest_NQR_line_MHz": 15.7}}}, "structure": {"cell": {"a": 5.261, "c": 3.985}, "sites": [["Ca", "1a", 0, 0, 0], ["Cu", "3g", 0.5, 0, 0.5], ["Ga", "2c", "1/3", "2/3", 0]], "relaxed_in": "r²SCAN", "starting_structure": "a calculated one from the Alexandria database"}, "ground_state": {"method": "r²SCAN", "program": "dft", "energy_above_hull_meV_per_atom": 16, "magnetic_order": "none"}, "notes_on_the_results": {"notes": ["At Cu, a coarser mesh of k-points changes the gradient by 8%.", "By Löwdin's projections, Cu's d orbitals hold 9.72 electrons, and dxy + dx²−y² − (dxz + dyz)/2 − dz² is −0.06, with z along the axis of Vzz. These counts move charge from anions to cations, so they compare only between sites with like neighbours, and to about 0.03 electron. A positive imbalance makes Vzz more positive, but uneven p orbitals, which aren't counted, often outweigh it.", "At Ca and Ga, a coarser mesh of k-points may change the gradient by up to a quarter, or by 0.04 × 10²¹ V/m² where it is small.", "Where the asymmetry is near 1, Vzz's sign and axis say little."]}, "run_times": {"this_property": ["r²SCAN single point with electric field gradients (6 atoms, 5,376 k-points): 13 s on 16 vCPUs (AMD EPYC).", "r²SCAN single point with electric field gradients (6 atoms, 2,304 k-points): 22 s on 4 vCPUs (AMD EPYC).", "r²SCAN single point (6 atoms, 1,300 k-points): 15 s on 4 vCPUs (AMD EPYC).", "Together these used 5.9 vCPU-minutes."]}}